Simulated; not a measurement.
{"material": "ZrO2 with Ce on 12.5% of the cation sites, with the dopants clustered on neighbouring sites, stress-free", "series": ["ZrO2 with 4 Ce on cation sites, in a cell of 32 formula units, stress-free: the dopants' arrangement changes", "ZrO2 with 4 X on cation sites, in a cell of 32 formula units, with the dopants clustered on neighbouring sites, stress-free: the element X changes"], "method": "Plane-wave PAW DFT in our DFT code, with static nuclei, in a neutral periodic cell of 32 formula units, Zr28Ce4O64. Structures were searched with the learned potential PET-MAD, which also proposed the steps, and relaxed on r²SCAN+rVV10's forces at the k-point (¼, ¼, ¼). Values in r²SCAN, PBEsol and LDA are each relaxed again in that functional, on its own lattice, and HSE06's are single points on the r²SCAN+rVV10 structures. Energies, gaps and charges are taken on four k-points that include Γ, after a search for lower electronic states, which also tries spin in the main method, and in the others if the gap is narrow. A gap is between the last filled and the first empty level there, a defect's included. The smooth cutoff is centred at 570 eV, or 510 eV in HSE06. The cell's edges are free and its angles held, but for the monoclinic phase's own. The polar phase's long axis is a, its polar and spacer layers alternate along b, and its polar axis is c. Space groups are those of the pure oxides. Each phase was tested for a plateau by relaxing its atoms further, towards 0.001 eV/Å, and then its cell if they moved, and any fall of over 0.5 meV per formula unit was kept. Coordinations are Hoppe's effective ones, with their weighted bond lengths. The search for the tetragonal phase leans against forms in which Hf and Zr lose their eighth bond, and of two searches for a sevenfold phase, one that keeps it whole is preferred to one that half collapses. Two cells' levels are lined up by the mean electrostatic potential at their O atoms. There is no vibrational, surface or interface energy.", "known_errors": ["The checks against measurements give mean differences, for r²SCAN+rVV10 unless another method is named. Our marks were set beforehand. A value's is in brackets, and changes between compositions or stresses have to be within 50% of their size, with 80% going the right way.", "The polar phase's lattice constants, against measured ones of HfO2 with Ce, Y or Zr and of ZrO2: 0.6% off on 16 values (mark 1%). This met our marks.", "The HSE06 gap, against a film of Hf0.5Zr0.5O2: 6% too high on 1 value (mark 10%). This met our marks.", "The tetragonal phase's energy over the monoclinic's at 0 K, against the heats of that change in hot HfO2 and ZrO2: 28% too high on 2 values (mark 30%); the change is 98% off. This missed our marks.", "Whether the dopants with which one lab found a high remanent polarisation (Y, La, Sr, Ba, Nd, Sm and Er) favour polar over monoclinic HfO2, at 6.25%, more than those with a low one (Al, Ga, In, Mg, Co and Ni): 42 of 42 pairs go the right way. This met our marks. The order within either group wasn't tested.", "Which way HfO2's phases move with more Y, Sr, Ba, Mg or Ce, against experiment: 5 of 6 go the right way. This met our marks. The wrong one is Mg's.", "Other dopants weren't checked, nor the effects of vacancies or strain.", "VASP's r²SCAN+rVV10 differs by 6% on 23 energies (of 36 meV per formula unit on average).", "In undoped crystals, on 33 energies (of 47 meV per formula unit on average), the differences from the RPA are 6% for r²SCAN+rVV10, 33% for r²SCAN, 13% for PBEsol, 35% for LDA and 50% for HSE06.", "A doped cell's stress-free phases are searched twice, the second time harder. So a lower form may remain.", "Another quasi-random arrangement of the dopants changed 84 energies between phases by 24% on average, and 28 meV per formula unit at most."], "energy_over_the_polar_phase_meV_per_formula_unit": {"monoclinic (P2₁/c)": {"r²SCAN+rVV10": -7.5, "r²SCAN": -24.6, "PBEsol": -26.5, "LDA": -10.7, "HSE06": -36.9, "methods_agree_on_the_sign": "yes"}, "antipolar orthorhombic (Pbca)": {"r²SCAN+rVV10": -8.6, "r²SCAN": -4.5, "PBEsol": -5.7, "LDA": -7.3, "HSE06": -1.0, "methods_agree_on_the_sign": "too close to tell"}, "tetragonal (P4₂/nmc)": {"r²SCAN+rVV10": 7.1, "r²SCAN": 12.6, "PBEsol": 4.3, "LDA": -14.1, "HSE06": 14.8, "methods_agree_on_the_sign": "no"}}, "lowest_of_these": {"r²SCAN+rVV10": "antipolar or monoclinic (within 2 meV)", "r²SCAN": "monoclinic", "PBEsol": "monoclinic", "LDA": "tetragonal", "HSE06": "monoclinic"}, "changes": {"from": "ZrO2 with Ce on 12.5% of the cation sites, stress-free", "the polar phase's own energy, in meV per formula unit": {"r²SCAN+rVV10": 0.1, "r²SCAN": 0.1, "PBEsol": -0.3, "LDA": -0.5, "HSE06": -0.5, "methods_agree_on_the_sign": "too close to tell"}, "the monoclinic (P2₁/c) phase's energy over the polar phase's, in meV per formula unit": {"r²SCAN+rVV10": -0.2, "r²SCAN": 0.7, "PBEsol": 1.1, "LDA": 1.1, "HSE06": 5.8, "methods_agree_on_the_sign": "too close to tell"}, "the antipolar orthorhombic (Pbca) phase's energy over the polar phase's, in meV per formula unit": {"r²SCAN+rVV10": -4.0, "r²SCAN": -3.9, "PBEsol": -3.8, "LDA": -3.9, "HSE06": -2.9, "methods_agree_on_the_sign": "yes"}, "the tetragonal (P4₂/nmc) phase's energy over the polar phase's, in meV per formula unit": {"r²SCAN+rVV10": -0.1, "r²SCAN": -0.6, "PBEsol": 0.2, "LDA": 2.0, "HSE06": 0.0, "methods_agree_on_the_sign": "too close to tell"}, "the polar phase's gap, in eV": {"r²SCAN+rVV10": 0.02, "r²SCAN": 0.01, "PBEsol": 0.01, "LDA": 0.01, "HSE06": 0.0, "methods_agree_on_the_sign": "too close to tell"}, "the polar phase's last filled and first empty levels, in eV": {"HSE06": [0.0, 0.0]}}, "phases": {"polar orthorhombic (Pca2₁)": {"search": "PET-MAD relaxed 51 starts, of which 51 kept this phase, and r²SCAN+rVV10 refined 2.", "r²SCAN+rVV10": {"a_b_c_A": [5.304, 5.114, 5.141], "volume_per_cation_site_A3": 34.87, "by_element": {"Ce": {"coordination": 6.8, "bond_A": 2.271, "bader_charge_e": 2.42}, "Zr": {"coordination": 6.7, "bond_A": 2.15, "bader_charge_e": 2.69}, "O": {"coordination": 3.4, "bond_A": 2.161, "bader_charge_e": -1.33}}, "mean_anion_shifts_from_fluorite_A": {"tetragonal_along_a": 0.343, "polar_along_c": 0.262, "antipolar_along_c": 0.26}, "rms_shift_from_the_pure_phase_A": 0.1}, "r²SCAN": {"a_b_c_A": [5.321, 5.125, 5.155]}, "PBEsol": {"a_b_c_A": [5.287, 5.104, 5.129]}, "LDA": {"a_b_c_A": [5.24, 5.07, 5.092]}, "gap_eV": {"r²SCAN+rVV10": 2.32, "r²SCAN": 2.28, "PBEsol": 2.04, "LDA": 2.09, "HSE06": 3.87}}, "monoclinic (P2₁/c)": {"search": "PET-MAD relaxed 51 starts, of which 51 kept this phase, and r²SCAN+rVV10 refined 2.", "r²SCAN+rVV10": {"a_b_c_A": [5.328, 5.181, 5.275], "angles_deg": [90.0, 90.0, 98.8], "volume_per_cation_site_A3": 35.98, "by_element": {"Ce": {"coordination": 6.7, "bond_A": 2.256, "bader_charge_e": 2.41}, "Zr": {"coordination": 6.7, "bond_A": 2.148, "bader_charge_e": 2.68}, "O": {"coordination": 3.4, "bond_A": 2.159, "bader_charge_e": -1.32}}}, "r²SCAN": {"a_b_c_A": [5.401, 5.218, 5.245], "angles_deg": [90.0, 90.0, 99.1]}, "PBEsol": {"a_b_c_A": [5.35, 5.189, 5.243], "angles_deg": [90.0, 90.0, 99.3]}, "LDA": {"a_b_c_A": [5.279, 5.142, 5.221], "angles_deg": [90.0, 90.0, 99.1]}, "gap_eV": {"r²SCAN+rVV10": 2.42, "r²SCAN": 2.38, "PBEsol": 2.14, "LDA": 2.2, "HSE06": 3.97}, "last_filled_and_first_empty_levels'_shifts_from_the_polar_phase_eV": {"HSE06": [-0.04, 0.05]}}, "antipolar orthorhombic (Pbca)": {"search": "PET-MAD relaxed 51 starts, of which 51 kept this phase, and r²SCAN+rVV10 refined 2.", "r²SCAN+rVV10": {"a_b_c_A": [5.293, 5.089, 5.136], "volume_per_cation_site_A3": 34.58, "by_element": {"Ce": {"coordination": 6.8, "bond_A": 2.271, "bader_charge_e": 2.41}, "Zr": {"coordination": 6.8, "bond_A": 2.154, "bader_charge_e": 2.69}, "O": {"coordination": 3.4, "bond_A": 2.163, "bader_charge_e": -1.33}}}, "r²SCAN": {"a_b_c_A": [5.303, 5.102, 5.151]}, "PBEsol": {"a_b_c_A": [5.278, 5.08, 5.124]}, "LDA": {"a_b_c_A": [5.239, 5.045, 5.085]}, "gap_eV": {"r²SCAN+rVV10": 2.43, "r²SCAN": 2.38, "PBEsol": 2.14, "LDA": 2.21, "HSE06": 3.99}, "last_filled_and_first_empty_levels'_shifts_from_the_polar_phase_eV": {"HSE06": [-0.12, 0.0]}}, "tetragonal (P4₂/nmc)": {"search": "PET-MAD relaxed 51 starts, of which 51 kept this phase, and r²SCAN+rVV10 refined 2.", "r²SCAN+rVV10": {"a_b_c_A": [5.237, 5.126, 5.126], "volume_per_cation_site_A3": 34.4, "by_element": {"Ce": {"coordination": 7.6, "bond_A": 2.293, "bader_charge_e": 2.41}, "Zr": {"coordination": 6.7, "bond_A": 2.161, "bader_charge_e": 2.7}, "O": {"coordination": 3.4, "bond_A": 2.175, "bader_charge_e": -1.33}}, "rms_shift_from_the_pure_phase_A": 0.07, "share_of_Hf_and_Zr_with_eight_bonds_of_those_that_vacancies_allow": 1}, "r²SCAN": {"a_b_c_A": [5.265, 5.137, 5.137]}, "PBEsol": {"a_b_c_A": [5.211, 5.111, 5.111]}, "LDA": {"a_b_c_A": [5.145, 5.073, 5.073]}, "gap_eV": {"r²SCAN+rVV10": 2.63, "r²SCAN": 2.58, "PBEsol": 2.35, "LDA": 2.42, "HSE06": 4.14}, "last_filled_and_first_empty_levels'_shifts_from_the_polar_phase_eV": {"HSE06": [-0.16, 0.1]}}, "non-polar orthorhombic (Pbcn)": {"search": "PET-MAD relaxed 27 starts, of which 0 kept this phase, and r²SCAN+rVV10 refined 2.", "not_found": "In r²SCAN+rVV10 it relaxed to a structure nearer to the tetragonal phase. It ended 0.07 Å rms from the pure tetragonal phase, with 0 atoms over 0.7 Å from its sites, and 4% of the way to the antipolar phase. That end lies at +7.1 meV per formula unit from the polar phase."}}, "r²SCAN+rVV10_structure_of_the_polar_phase": {"cell_A": [[10.608, 0.0, 0.0], [0.0, 10.229, 0.0], [0.0, 0.0, 10.283]], "fractional_positions": {"Ce": "0.0078 0.9988 0.0050; 0.9911 0.2500 0.2585; 0.2475 0.9942 0.2640; 0.2602 0.2488 0.0047", "Zr": "0.0108 0.0042 0.5074; 0.9846 0.2429 0.7504; 0.0144 0.5136 0.9921; 0.0152 0.5110 0.5006; 0.9812 0.7360 0.2503; 0.9818 0.7401 0.7441; 0.2351 0.0087 0.7495; 0.2644 0.2448 0.5035; 0.2361 0.5144 0.2469; 0.2344 0.5104 0.7449; 0.2679 0.7376 0.9923; 0.2690 0.7388 0.5024; 0.5157 0.0087 0.9984; 0.5159 0.0093 0.4998; 0.4897 0.2462 0.2536; 0.4845 0.2401 0.7490; 0.5174 0.5085 0.9962; 0.5168 0.5081 0.4997; 0.4874 0.7392 0.2449; 0.4862 0.7431 0.7493; 0.7336 0.0093 0.2487; 0.7339 0.0087 0.7498; 0.7635 0.2443 0.9995; 0.7623 0.2420 0.5037; 0.7323 0.5095 0.2484; 0.7335 0.5066 0.7478; 0.7631 0.7396 0.9964; 0.7631 0.7426 0.4984", "O": "0.1331 0.1344 0.1310; 0.1186 0.1351 0.3893; 0.1346 0.1431 0.6284; 0.1140 0.1416 0.8699; 0.0824 0.4106 0.1577; 0.1727 0.4015 0.4165; 0.0675 0.4090 0.6729; 0.1793 0.4206 0.9155; 0.1348 0.6452 0.1194; 0.1159 0.6406 0.3716; 0.1343 0.6428 0.6203; 0.1140 0.6472 0.8678; 0.0723 0.8960 0.1896; 0.1750 0.9006 0.4501; 0.0634 0.9099 0.6863; 0.1886 0.9039 0.9246; 0.3962 0.1112 0.1282; 0.3731 0.1177 0.3841; 0.3843 0.1071 0.6263; 0.3701 0.1007 0.8729; 0.3246 0.3451 0.1927; 0.4310 0.3464 0.4336; 0.3163 0.3423 0.6783; 0.4359 0.3469 0.9206; 0.3862 0.6002 0.1217; 0.3669 0.6094 0.3735; 0.3865 0.6081 0.6229; 0.3665 0.6067 0.8701; 0.3259 0.8290 0.1653; 0.4216 0.8537 0.4122; 0.3196 0.8404 0.6767; 0.4371 0.8393 0.9254; 0.6359 0.1450 0.1266; 0.6165 0.1424 0.3774; 0.6336 0.1418 0.6266; 0.6131 0.1438 0.8759; 0.5694 0.4095 0.1737; 0.6791 0.4059 0.4228; 0.5679 0.4067 0.6751; 0.6829 0.4097 0.9259; 0.6348 0.6442 0.1245; 0.6141 0.6439 0.3752; 0.6353 0.6427 0.6250; 0.6158 0.6433 0.8741; 0.5703 0.9069 0.1756; 0.6776 0.9054 0.4251; 0.5673 0.9075 0.6739; 0.6838 0.9087 0.9253; 0.8734 0.1102 0.1292; 0.8615 0.1043 0.3828; 0.8839 0.1083 0.6287; 0.8572 0.1143 0.8721; 0.8176 0.3517 0.1723; 0.9235 0.3467 0.4417; 0.8150 0.3408 0.6814; 0.9355 0.3412 0.9287; 0.8837 0.6081 0.1222; 0.8634 0.6058 0.3736; 0.8831 0.6069 0.6222; 0.8633 0.6026 0.8715; 0.8227 0.8470 0.1687; 0.9289 0.8393 0.4271; 0.8162 0.8441 0.6724; 0.9262 0.8290 0.9181"}}, "run_times": ["one phase's search with PET-MAD, and its r²SCAN+rVV10 relaxations in our DFT code, 10 runs (96 atoms): 135 to 875 s each on 8 vCPUs (AMD EPYC, Intel Xeon).", "tighter r²SCAN+rVV10 relaxations of the phases in our DFT code, 4 runs (96 atoms): 62 to 149 s each on 8 vCPUs (AMD EPYC, Intel Xeon).", "r²SCAN+rVV10 single points in our DFT code, with a search for lower electronic states and Bader charges (96 atoms): 2,143 s on 8 vCPUs (Intel Xeon).", "the phases, bands and saddle relaxed again in r²SCAN, in our DFT code, with steps from PET-MAD (96 atoms): 3,901 s on 8 vCPUs (Intel Xeon).", "tighter r²SCAN relaxations of the phases in our DFT code (96 atoms): 312 s on 8 vCPUs (Intel Xeon).", "r²SCAN single points in our DFT code, with a search for lower electronic states (96 atoms): 1,055 s on 8 vCPUs (Intel Xeon).", "the phases, bands and saddle relaxed again in PBEsol, in our DFT code, with steps from PET-MAD (96 atoms): 3,102 s on 8 vCPUs (Intel Xeon).", "tighter PBEsol relaxations of the phases in our DFT code (96 atoms): 190 s on 8 vCPUs (AMD EPYC).", "PBEsol single points in our DFT code, with a search for lower electronic states (96 atoms): 820 s on 8 vCPUs (Intel Xeon).", "the phases, bands and saddle relaxed again in LDA, in our DFT code, with steps from PET-MAD (96 atoms): 4,996 s on 8 vCPUs (Intel Xeon).", "tighter LDA relaxations of the phases in our DFT code (96 atoms): 255 s on 8 vCPUs (Intel Xeon).", "LDA single points in our DFT code, with a search for lower electronic states (96 atoms): 930 s on 8 vCPUs (Intel Xeon).", "HSE06 single points in our DFT code, with a search for lower electronic states (96 atoms): 4,867 s on 16 vCPUs (Intel Xeon)."]}